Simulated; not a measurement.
{"formula": "Cu2MgSiS4", "space_group": "Pmn2_1", "property": "the gap in a hybrid that is tuned to an exact condition in this crystal", "method": {"name": "an optimally tuned hybrid, starting from the crystal as relaxed in r²SCAN", "program": "Our DFT code; Quantum ESPRESSO 7.5 and the patched development version 8.0dev_s227 for the tuning; Wannier90 4.0.3", "run_in": "an optimally tuned hybrid with spin–orbit coupling", "in_general": "It is a PBE-based variant of Wing et al.'s hybrid (arXiv:2012.03278). Exact exchange has a share 1/ε∞ at long range. At short range it is tuned until removing an electron from a valence Wannier function costs its level's depth. Elements beyond Ni bring spin–orbit coupling. On 16 simple solids' measured cells, ours missed measured gaps by 0.13 eV on average, 0.4 at worst, allowing for omitted zero-point motion. Quantum ESPRESSO gives the energies, Wannier90 the function, pydefect the images' term and our DFT code the bands. Our own scripts find the share and the function's level and spread, and take spin–orbit coupling and off-mesh edges from a simpler hybrid.", "caveats": ["With r²SCAN's permittivity in place of a hybrid's, this version's gaps lay 0.1 eV under the published method's on average in 16 solids, and 0.3 eV under at most."]}, "notes": ["The crystal as relaxed in r²SCAN was calculated, with no atom moved, in a hybrid based on PBE whose share of exact exchange changes smoothly with the distance between electrons, from one value to another, and is half-way at 1.3 Å. That distance, set by a range parameter of 0.2 per bohr, is held fixed. Quantum ESPRESSO and Wannier90 tuned the share, and our DFT code gave the bands.", "The share at short range was tuned on a Wannier function of the topmost isolated valence bands (10 per formula unit), the one whose mean level was highest in a first trial. Its centre is at Cu, and its spread is 3.41 Å²."], "values": {"band_gap_by_the_optimally_tuned_hybrid_in_eV": 3.44, "excess_of_the_least_direct_gap_over_the_band_gap_by_the_optimally_tuned_hybrid_in_eV": 0, "tuned_share_of_exact_exchange_at_short_range_in_%": 25.8, "spread_of_the_Wannier_function_that_it's_tuned_on_in_Å²": 3.41}, "structure": {"cell": {"a": 7.543, "b": 6.406, "c": 6.17}, "sites": [["Cu", "4b", 0.2479, 0.1766, 0], ["Mg", "2a", 0, 0.3439, 0.4897], ["Si", "2a", 0, 0.678, 0.9919], ["S", "2a", 0, 0.3587, 0.889], ["S", "2a", 0, 0.6953, 0.3389], ["S", "4b", 0.2284, 0.8379, 0.8691]], "relaxed_in": "r²SCAN", "starting_structure": "a measured one from the Crystallography Open Database"}, "notes_on_the_results": {"notes": ["At long range the share is 16.6%, the inverse of the electronic permittivity, which by perturbation theory in r²SCAN is 6.02, the mean of the principal values 5.78, 6.11 and 6.17.", "In exact theory, taking an electron out of the highest filled level costs just that level's depth. A solid's bands are too spread out to show whether a hybrid obeys this, so it is asked of the function. In a cell of 64 atoms, with 0.33 eV added for the hole's periodic images, taking the electron out cost 0.11 eV more than the depth at a share of 23%, and 0.05 eV less than the depth at a share of 27%. A straight line through those gives the tuned share, 25.8%. An error of a tenth in the images' term would move that by 0.8 points.", "Band gap in the tuned hybrid, with spin–orbit coupling: 3.44 eV, direct, at Γ. Without the coupling the band gap is the same. The change that the coupling makes was found on a coarser k-mesh."]}, "run_times": {"this_calculation": ["Our DFT code, r²SCAN DFPT permittivity and Born charges with their ground state (16 atoms, 54 k-points, further k-points of its own for the field's response): 2.8 min on 4 vCPUs (Intel Xeon 6975P-C).", "pydefect, image-charge correction: 2 s on 4 vCPUs (AMD EPYC).", "Our DFT code, PBE-based global hybrid single point with band energies, 2 runs (16 atoms): 89 s (3×3×3 k-mesh, bands at 7 k-points) and 1.8 min (36 k-points, bands at 6 k-points) on 16 vCPUs (AMD EPYC).", "Our DFT code, range-separated hybrid single point, 2 runs (16 atoms): 32 s (3×3×3 k-mesh) and 60 s (36 k-points) on 16 vCPUs (AMD EPYC).", "Our DFT code, r²SCAN+SOC single point with band energies (16 atoms, 24 k-points, with a search for the band edges over many further k-points): 29 s on 16 vCPUs (AMD EPYC).", "Our DFT code, PBE-based global hybrid+SOC single point (16 atoms, 3×3×3 k-mesh): 6.2 min on 16 vCPUs (Intel Xeon)."]}}